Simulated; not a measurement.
{"formula": "ErAgTe2", "space_group": "P-42_1m", "property": "second-order optical susceptibility", "method": {"name": "r²SCAN perturbation theory to third order, for the electrons at low frequency with the ions held, on the structure from r²SCAN+rVV10", "program": "Our DFT code, with our own scripts for the figures over directions", "known_error": "In our tests on CdTe, ZnGeP₂, GaAs and ZnO, whose gaps in r²SCAN are under 1.5 eV, the largest entries were 1.2, 1.2, 1.35 and 3.2 times those measured with infrared light (ZnO's by Zu et al., arXiv:2304.14532), and a smaller entry was far rougher."}, "notes": ["The response has local fields but no excitons, and keeps r²SCAN's own gap, which is about 1.2 eV on its k-mesh, though a mesh can miss the band edges.", "d is half of χ⁽²⁾, in Voigt's notation with x, y and z along a, b and c. Symmetry, and Kleinman's at low frequency, gives the entries that aren't listed, and all change sign in the inverted crystal.", "A powder's d is Kurtz and Perry's root mean square over orientations, which ignores phase matching. The largest d is a size, without its sign.", "Miller's ratio is the powder's d over the cube of the mean linear susceptibility.", "The tests that give the known error had no compound of Er.", "The values leave out spin–orbit coupling.", "The remaining notes are on the crystal's structure and ground state.", "Only estimates put some other structures of this formula higher, so one may still be lower. They rest partly on a stored DFT result in VASP's r²SCAN+rVV10, shifted by a fit to the scale of our DFT code's r²SCAN+rVV10, and partly on a structure that a learned potential relaxed, and DFT didn't.", "Er is calculated as trivalent, with its 4f electrons held in the core, so their moment and levels are left out. Its PAW file is pslibrary's, regenerated with an added f projector that was set by agreement with VASP.", "r²SCAN+rVV10 puts Cu's and Ag's filled d levels too high, so such a compound's gap is typically 0.6 to 1.1 eV too narrow, and can close.", "The ground state's values with spin–orbit coupling are our DFT code's without it, plus the changes that VASP finds in r²SCAN, since our DFT code can't add it with our PAW files that hold 4f electrons in the core."], "caution": "Some of these results are doubtful; see the notes after them.", "structure": {"cell": {"a": 7.056, "c": 4.588}, "sites": [["Ag", "2a", 0, 0, 0], ["Er", "2c", 0, 0.5, 0.1968], ["Te", "4e", 0.2026, 0.7026, 0.7096]], "relaxed_in": "r²SCAN+rVV10", "starting_structure": "a calculated one from the Materials Project"}, "values": {"powder_d_pm_per_V": 2.65, "largest_d_with_pump_and_harmonic_polarised_alike_pm_per_V": 3.63, "light_polarised_for_that_d": "at θ = 55° from z and φ = 45° from x", "d_pm_per_V": {"d14": -3.14}, "refractive_indices_for_light_polarised": {"across c": 3.189, "along c": 3.055}, "miller_ratio_pm_per_V": 0.004}, "ground_state": {"method": "r²SCAN+rVV10", "program": "our DFT code", "energy_above_hull_meV_per_atom": 0, "magnetic_order_without_4f_moments": "none"}, "notes_on_the_results": {"notes": ["The k-points, the basis and the real-space grids leave an error of up to about 7% of the largest entry of χ⁽²⁾. That is the program's own bound, whose part from the k-points was 2 to 25 times the true error in our tests."]}, "run_times": {"this_property": ["Our DFT code, r²SCAN DFPT Raman tensors and χ⁽²⁾ with their ground state (8 atoms, 80 k-points, 768-point k-mesh for the field's response in a reduced basis): 26 min on 16 vCPUs (Intel Xeon)."]}}